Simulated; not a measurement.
{"formula": "YHfSn", "space_group": "P4/nmm", "property": "Mössbauer parameters", "of": {"nucleus": "119Sn"}, "method": {"name": "r²SCAN", "program": "dft", "known_error": "In our tests its isomer shifts missed 27 measured ones by 0.12 mm/s on average, and its splittings were typically a quarter off, and too large for tin(II)."}, "notes": ["The parameters are for atoms at rest. Velocities are for the γ ray of 23.87 keV. The splitting has the sign of eQVzz, for the excited level's tabulated quadrupole moment Q of −132 mb (Stone, IAEA, INDC(NDS)-0833, 2021).", "The hyperfine field rests on the calculated magnetic order, leaves out its orbital and dipolar parts, and isn't given as a value. At Sb in Pd₂MnSb it was 15% too large (Phys. Rev. C 13, OSTI 7362589).", "The isomer shift is against CaSnO₃ or SnO₂, from the density at the nucleus by a straight line that is fitted to the measured shifts of 27 sites. How well it ranks similar crystals hasn't been tested.", "Spin–orbit coupling is left out, which can move the gradients at and beside Hf and Sn. In our tests it moved some heavy elements' by next to nothing, and Bi's in Bi₂Se₃ by over half.", "The gradients are those of the magnetic state, whose order, uneven filling of the orbitals or slight distortion can give a site a gradient or an asymmetry that the structure's symmetry forbids."], "caution": "The crystal's structure or ground state is in some doubt; see the notes after the results.", "values": {"sites": {"Sn": {"isomer_shift_mm_per_s": 1.66, "quadrupole_splitting_mm_per_s": -0.05, "Vzz_1e21_V_per_m2": 0.58, "asymmetry": 0, "Vzz_axis": "along c (towards a neighbouring Y)", "contact_hyperfine_field_T": null}}}, "structure": {"origin_choice": 2, "cell": {"a": 4.356, "c": 8.166}, "sites": [["Y", "2c", 0.25, 0.25, 0.3383], ["Hf", "2a", 0.75, 0.25, 0], ["Sn", "2c", 0.25, 0.25, 0.7353]], "relaxed_in": "r²SCAN", "starting_structure": "a calculated one from the Open Quantum Materials Database"}, "ground_state": {"method": "r²SCAN", "program": "dft", "energy_above_hull_meV_per_atom": 17, "magnetic_order": "ferromagnetic", "kind_of_order_is_decided_in_this_method": false}, "notes_on_the_results": {"notes": ["At Sn the calculation gives a contact hyperfine field of −0.1 T, counted as positive along the crystal's net spin moment.", "By Löwdin's projections, Sn's valence shell holds 1.32 s and 3.36 p electrons, of which the p orbital along the axis of Vzz holds 1.15 electrons, and the two across it 1.10 each on average. These counts move charge from anions to cations, so they compare only between sites with like neighbours, and to about 0.03 electron. In our tests an imbalance of under 0.2 electron followed the gradient poorly. In a few test crystals an s electron was worth about +3.6 mm/s of shift, and a p electron −0.4.", "The remaining notes are on the crystal's structure and ground state.", "The magnetic order is undecided, since the lowest states are too close to rank with confidence. DFT often gives a metal weak moments that the real one lacks, so this one's may not be real."]}, "run_times": {"this_property": ["r²SCAN single point with electric field gradients, 2 runs (6 atoms, spin-polarised): 35 s (1,210 k-points) and 91 s (2,366 k-points) on 16 vCPUs (AMD EPYC).", "r²SCAN single point (6 atoms, 576 k-points, spin-polarised): 88 s on 4 vCPUs (AMD EPYC).", "Together these used 39 vCPU-minutes."]}}